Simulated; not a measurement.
{"formula": "NaHSeO4", "space_group": "P2_1/c", "property": "large polarons", "method": {"name": "r²SCAN, by Fröhlich's model and Feynman's solution of it, from the band masses, the Born charges and the vibrations at Γ", "program": "dft", "known_error": "In our tests on six simple semiconductors and halides, the electrons' coupling lay within 20% of the value that follows from measurements in five (listed by Devreese, arXiv:cond-mat/0004497) and was half of it in CuCl (whose measured phonon we took from memory), and holes, edges of d or f bands and compounds of Pb, Bi or Po weren't tested."}, "notes": ["Spin–orbit coupling is left out. Where an edge is made of the levels of Se, other than s levels, it can change that carrier's mass severalfold, and the other values change with the mass.", "Masses are in electron masses, at the polar phonons' energy from each band edge, and α is the Fröhlich coupling. The model leaves out short-range forces, which can trap a carrier whatever its α.", "Here k is in the reciprocal vectors of the cell that is given.", "The remaining notes are on the crystal's structure and ground state.", "The gap in r²SCAN is typically 20 to 30% too narrow, by our tests."], "caution": "Some of these results are doubtful; see the notes after them.", "values": {"electron_frohlich_coupling": 2.95, "electron_polaron_binding_meV": 152, "electron_polaron_mass_m_e": 1.2, "hole_frohlich_coupling": 12.1, "hole_polaron_binding_meV": null, "hole_polaron_mass_m_e": null, "mean_longitudinal_polar_phonon_meV": 49}, "structure": {"cell": {"a": 5.283, "b": 7.899, "c": 9.34, "beta": 111.83}, "sites": [["Na", "4e", -0.0028, 0.0019, 0.2954], ["H", "4e", 0.3731, 0.0366, 0.1317], ["Se", "4e", 0.4151, 0.7252, 0.5619], ["O", "4e", 0.2294, 0.6086, 0.0484], ["O", "4e", 0.2683, 0.2456, 0.8232], ["O", "4e", 0.2714, 0.5677, 0.6393], ["O", "4e", 0.3808, 0.6552, 0.3907]], "relaxed_in": "r²SCAN", "starting_structure": "a measured one from the Crystallography Open Database"}, "ground_state": {"method": "r²SCAN", "program": "dft", "energy_above_hull_meV_per_atom": 0, "magnetic_order": "none"}, "notes_on_the_results": {"notes": ["ε∞ is 2.39 and ε₀ is 4.81, and 1/ε∞ − 1/ε₀, as a mean over directions, is 0.209. The longitudinal polar modes that screen most lie between 25 and 120 meV. One mean stands for them only roughly.", "Electrons, at Γ: the conductivity mass is 0.63, and α uses ⟨√m⟩² = 0.63. Summed over the polar modes, α is 2.95, and with a mean phonon of 49 meV the length √(ħ/2mω) is 11.1 Å. The polaron is bound by 152 meV, and its mass is 1.2.", "Holes, at the zone-boundary point k = (0.5, 0, 0): the conductivity mass is 8.2, and α uses ⟨√m⟩² = 10. Summed over the polar modes, α is 12.08, and with a mean phonon of 49 meV the length √(ħ/2mω) is 2.8 Å. The polaron is bound by 892 meV, and its mass is 7000. With the band's anisotropy, the coupling is taken to add to the polaron's mass as α = 15.23 would in a round band. By direction and band, the masses run from about 4.1 to 36 or more, so one mass stands for them only roughly. The polaron's binding and mass count as no value, since so strongly coupled a carrier may well trap itself and hop, which a large polaron's model doesn't describe. At Γ the valence bands are within 0.02 eV of this edge, which a parabola with that conductivity mass wouldn't be, so the holes' values are rough."]}, "run_times": {"this_property": ["r²SCAN DFPT Γ-point phonons, permittivity and Born charges with their ground state (28 atoms, 24 k-points, further k-points of its own for the field's response): 81 s on 16 vCPUs (Intel Xeon).", "r²SCAN single point with band energies, 4 runs (28 atoms, 24 k-points): from 4 s (bands at 19 k-points) to 25 s (bands at 105 k-points) on 16 vCPUs, summing to 51 s.", "r²SCAN single point with band energies (28 atoms, 24 k-points, bands at 8 k-points): 18 s on 4 vCPUs (Intel Xeon).", "Together these used 36 vCPU-minutes."]}}